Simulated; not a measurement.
{"formula": "Cu2GaAlSe2S2", "space_group": "C2", "property": "shifts of the vibrations at Γ with pressure", "method": {"name": "harmonic modes at Γ, from force constants by perturbation theory in r²SCAN, in cells with 2% less and more volume, with the shape and atoms relaxed", "program": "The DFT code, with our own scripts for the modes and their slopes", "known_error": "In our tests on 14 insulators without moments, half of 62 measured slopes, all under 10 cm⁻¹ per GPa, were met within 0.4, and nine in ten within 1.1."}, "notes": ["A Grüneisen parameter is −d ln ν/d ln V, and a slope is that times the frequency over the bulk modulus, both at zero pressure and 0 K.", "In our tests, two codes' Grüneisen parameters differed by up to 0.15 for lines above 170 cm⁻¹, and mostly by up to 0.4 for those from 90 to 150, and none under 90 was compared. For a line near 90 cm⁻¹ that pressure softens fast, they were −5.9 and −4.4.", "Polar modes are taken at their transverse frequencies.", "The cell's angles change too, so the axes' changes needn't add up to the volume's.", "The remaining notes are on the crystal's structure and ground state.", "r²SCAN puts Cu's and Ag's filled d levels too high, so such a compound's gap is typically 0.6 to 1.1 eV too narrow, and can close."], "values": {"highest_mode_slope_cm-1_per_GPa": 7.8, "highest_mode_gruneisen_parameter": 1.47, "least_gruneisen_parameter_of_modes_from_50_cm-1": -1.0, "modes": [{"frequency_cm-1": 67, "symmetry": "B", "allowed_in": "Raman and infrared", "gruneisen_parameter": -1.0, "slope_cm-1_per_GPa": -0.8, "kinetic_energy_and_motion": "Cu 66%, Se 18%"}, {"frequency_cm-1": 79, "symmetry": "B", "allowed_in": "Raman and infrared", "gruneisen_parameter": -0.2, "slope_cm-1_per_GPa": -0.2, "kinetic_energy_and_motion": "Cu 70%"}, {"frequency_cm-1": 92, "symmetry": "A", "allowed_in": "Raman and infrared", "gruneisen_parameter": 0.6, "slope_cm-1_per_GPa": 0.7, "kinetic_energy_and_motion": "Cu 50%, Ga 27%, Se 18%"}, {"frequency_cm-1": 102, "symmetry": "A", "allowed_in": "Raman and infrared", "gruneisen_parameter": 1.0, "slope_cm-1_per_GPa": 1.3, "kinetic_energy_and_motion": "Cu 68%, Se 18%"}, {"frequency_cm-1": 110, "symmetry": "B", "allowed_in": "Raman and infrared", "gruneisen_parameter": 0.1, "slope_cm-1_per_GPa": 0.2, "kinetic_energy_and_motion": "Se 38%, Cu 31%, Ga 22%"}, {"frequency_cm-1": 125, "symmetry": "B", "allowed_in": "Raman and infrared", "gruneisen_parameter": 1.0, "slope_cm-1_per_GPa": 1.6, "kinetic_energy_and_motion": "Cu 45%, Ga 29%, S 16%"}, {"frequency_cm-1": 155, "symmetry": "B", "allowed_in": "Raman and infrared", "gruneisen_parameter": 1.6, "slope_cm-1_per_GPa": 3.2, "kinetic_energy_and_motion": "Cu 45%, Se 28%, Ga 19%"}, {"frequency_cm-1": 182, "symmetry": "A", "allowed_in": "Raman and infrared", "gruneisen_parameter": 1.85, "slope_cm-1_per_GPa": 4.3, "kinetic_energy_and_motion": "Se 63%, Cu 26%"}, {"frequency_cm-1": 182, "symmetry": "B", "allowed_in": "Raman and infrared", "gruneisen_parameter": 2.45, "slope_cm-1_per_GPa": 5.7, "kinetic_energy_and_motion": "Se 51%, Cu 38%"}, {"frequency_cm-1": 190, "symmetry": "A", "allowed_in": "Raman and infrared", "gruneisen_parameter": 1.85, "slope_cm-1_per_GPa": 4.5, "kinetic_energy_and_motion": "Se 78%, Cu 19%"}, {"frequency_cm-1": 194, "symmetry": "B", "allowed_in": "Raman and infrared", "gruneisen_parameter": 1.89, "slope_cm-1_per_GPa": 4.7, "kinetic_energy_and_motion": "Cu 30%, S 27%, Al 19%"}, {"frequency_cm-1": 229, "symmetry": "A", "allowed_in": "Raman and infrared", "gruneisen_parameter": 1.33, "slope_cm-1_per_GPa": 3.9, "kinetic_energy_and_motion": "Se 55%, Ga 33%"}, {"frequency_cm-1": 254, "symmetry": "B", "allowed_in": "Raman and infrared", "gruneisen_parameter": 1.37, "slope_cm-1_per_GPa": 4.5, "kinetic_energy_and_motion": "Ga 52%, Se 45%"}, {"frequency_cm-1": 269, "symmetry": "B", "allowed_in": "Raman and infrared", "gruneisen_parameter": 2.27, "slope_cm-1_per_GPa": 7.8, "kinetic_energy_and_motion": "S 80%, Cu 17%; stretches Cu–S"}, {"frequency_cm-1": 277, "symmetry": "A", "allowed_in": "Raman and infrared", "gruneisen_parameter": 1.49, "slope_cm-1_per_GPa": 5.2, "kinetic_energy_and_motion": "S 68%, Se 22%"}, {"frequency_cm-1": 280, "symmetry": "A", "allowed_in": "Raman and infrared", "gruneisen_parameter": 1.36, "slope_cm-1_per_GPa": 4.8, "kinetic_energy_and_motion": "S 73%, Al 17%; stretches Cu–S"}, {"frequency_cm-1": 322, "symmetry": "B", "allowed_in": "Raman and infrared", "gruneisen_parameter": 1.62, "slope_cm-1_per_GPa": 6.6, "kinetic_energy_and_motion": "S 74%, Ga 22%"}, {"frequency_cm-1": 328, "symmetry": "A", "allowed_in": "Raman and infrared", "gruneisen_parameter": 1.58, "slope_cm-1_per_GPa": 6.6, "kinetic_energy_and_motion": "S 81%"}, {"frequency_cm-1": 361, "symmetry": "B", "allowed_in": "Raman and infrared", "gruneisen_parameter": 1.2, "slope_cm-1_per_GPa": 5.5, "kinetic_energy_and_motion": "Al 81%, Se 17%"}, {"frequency_cm-1": 400, "symmetry": "A", "allowed_in": "Raman and infrared", "gruneisen_parameter": 1.4, "slope_cm-1_per_GPa": 7.1, "kinetic_energy_and_motion": "Al 54%, S 42%; stretches Al–S"}, {"frequency_cm-1": 417, "symmetry": "B", "allowed_in": "Raman and infrared", "gruneisen_parameter": 1.47, "slope_cm-1_per_GPa": 7.8, "kinetic_energy_and_motion": "Al 57%, S 43%; stretches Al–S"}], "bulk_modulus_GPa": 78, "percent_change_of_axes_for_1_percent_of_volume": {"a": 0.34, "b": 0.3, "c": 0.35}}, "structure": {"cell": {"a": 7.705, "b": 10.788, "c": 5.462, "beta": 135.1}, "sites": [["Cu", "2a", 0, 0, 0], ["Cu", "2b", 0, 0.2795, 0.5], ["Ga", "2a", 0, 0.5131, 0], ["Al", "2b", 0, 0.7711, 0.5], ["Se", "4c", 0.2442, 0.1417, 0.9971], ["S", "4c", 0.249, 0.8897, 0.5072]], "relaxed_in": "r²SCAN", "starting_structure": "a calculated one from the Materials Project"}, "ground_state": {"method": "r²SCAN", "program": "dft", "energy_above_hull_meV_per_atom": 30, "magnetic_order": "none"}, "notes_on_the_results": {"notes": ["A separate calculation of its harmonic spectrum, by frozen waves, found no imaginary mode at its own wavevectors."]}, "run_times": {"this_property": ["r²SCAN relaxation in a fixed cell, 7 runs (8 atoms, 245 k-points): from 17 s (3 steps) to 25 s (4 steps) on 16 vCPUs (AMD EPYC), summing to 2.5 min.", "r²SCAN DFPT Γ-point phonons with their ground state, 3 runs (8 atoms, 128 k-points): 22 to 35 s each on 16 vCPUs (AMD EPYC), summing to 87 s.", "Together these used 62 vCPU-minutes."]}}